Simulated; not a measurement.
{"formula": "Cr2NiB2", "space_group": "Immm", "property": "phonon spectrum", "method": {"name": "harmonic phonons by finite displacements in r²SCAN", "program": "The DFT code for the forces and phonopy 4.13 for the interpolation, with our own scripts for the force constants and sums", "known_error": "In our tests of r²SCAN on magnetic insulators, mostly with a U, the highest optical frequency at Γ, without any longitudinal shift, was typically 1% from the measured one and at worst 35% (17 crystals), and the entropy, which lacks the spins' part, up to 22% too low (4)."}, "notes": ["The force constants are from frozen waves at 12 distinct wavevectors, on a superlattice that is at least 10 Å across.", "The sums over the modes are given whether or not the crystal survives to each temperature, and leave out anharmonicity, thermal expansion and the spins' part.", "An instability between the calculated wavevectors could be missed, as could a weak one to a uniform strain.", "The Debye temperature is that of a Debye spectrum with the same mean frequency, and can lie far from the usual one, which rests on the sound waves.", "The dispersion's lines are in the reciprocal axes of the conventional cell, and run from Γ up to the wave that doubles the primitive cell. A point with * is interpolated, which is least sure for the lowest branches, and can make a real mode imaginary. Without the LO–TO splitting, its longitudinal modes may be too low at ζ = 0, and any interpolated point is less sure.", "Wavevectors q are in the reciprocal axes of the conventional cell.", "The remaining notes are on the crystal's structure and ground state.", "r²SCAN puts the magnetic metals Cr, Fe and Co too low in energy beside many of their compounds, so one that has been made can seem unstable, most of all where that element is among its competing phases.", "r²SCAN can choose the wrong magnetic order, or give one to a crystal that really has none."], "caution": "Some of these results are doubtful; see the notes after them.", "structure": {"cell": {"a": 2.968, "b": 4.452, "c": 6.874}, "sites": [["Cr", "4i", 0, 0, 0.2989], ["Ni", "2b", 0, 0.5, 0.5], ["B", "4g", 0, 0.3065, 0]], "relaxed_in": "r²SCAN", "starting_structure": "a guess, made by putting other elements into another crystal's structure, and relaxing or resizing it with learned potentials"}, "values": {"has_imaginary_modes": false, "highest_frequency_cm-1": 891, "optical_frequencies_at_gamma_cm-1": [231, 262, 284, 286, 289, 301, 472, 498, 503, 616, 633, 866], "frequencies_at_zone_boundary_cm-1": {"q = (1/2, 1/2, 0)": [118, 177, 244, 247, 252, 263, 272, 286, 290, 436, 484, 521, 621, 694, 844], "q = (0, 0, 1)": [168, 203, 203, 215, 231, 246, 276, 295, 307, 467, 496, 496, 614, 631, 891], "q = (1/2, 0, 1/2)": [176, 209, 211, 227, 251, 282, 283, 297, 316, 438, 476, 515, 657, 671, 819], "q = (0, 1/2, 1/2)": [182, 204, 209, 216, 235, 254, 266, 268, 330, 468, 498, 562, 622, 633, 833]}, "dispersion_cm-1": {"(ζ, 0, 0)": {"ζ = 0": [0, 0, 0, 231, 262, 284, 286, 289, 301, 472, 498, 503, 616, 633, 866], "ζ = 1/4*": [145, 154, 193, 234, 238, 260, 285, 293, 300, 457, 480, 501, 644, 646, 847], "ζ = 1/2": [188, 190, 209, 250, 260, 274, 284, 285, 321, 436, 473, 515, 657, 670, 819], "ζ = 3/4*": [189, 196, 207, 229, 234, 258, 285, 299, 330, 448, 476, 502, 641, 648, 842], "ζ = 1": [168, 203, 203, 215, 231, 246, 276, 295, 307, 467, 496, 496, 614, 631, 891]}, "(0, ζ, 0)": {"ζ = 0": [0, 0, 0, 231, 262, 284, 286, 289, 301, 472, 498, 503, 616, 633, 866], "ζ = 1/4*": [82, 104, 152, 230, 263, 271, 276, 287, 312, 466, 500, 534, 620, 633, 848], "ζ = 1/2": [153, 182, 222, 230, 251, 252, 259, 290, 322, 462, 493, 564, 622, 633, 836], "ζ = 3/4*": [191, 193, 215, 217, 223, 251, 282, 288, 318, 466, 492, 522, 618, 631, 871], "ζ = 1": [168, 203, 203, 215, 231, 246, 276, 295, 307, 467, 496, 496, 614, 631, 891]}, "(0, 0, ζ)": {"ζ = 0": [0, 0, 0, 231, 262, 284, 286, 289, 301, 472, 498, 503, 616, 633, 866], "ζ = 1/4*": [56, 69, 88, 229, 259, 269, 282, 290, 312, 470, 499, 510, 616, 633, 869], "ζ = 1/2": [107, 130, 167, 224, 248, 249, 273, 293, 321, 467, 498, 516, 616, 632, 876], "ζ = 3/4*": [147, 180, 213, 218, 235, 245, 259, 294, 319, 466, 497, 506, 615, 631, 886], "ζ = 1": [168, 203, 203, 215, 231, 246, 276, 295, 307, 467, 496, 496, 614, 631, 891]}}, "density_of_states": {"bin_width_cm-1": 50, "percent_of_modes": [0, 1, 4, 9, 17, 23, 6, 0, 3, 10, 7, 0, 9, 4, 0, 0, 5, 1]}, "mean_frequency_cm-1": 383, "mean_frequency_by_element_cm-1": {"Cr": 261, "Ni": 240, "B": 576}, "debye_temperature_of_the_mean_frequency_K": 735, "widest_gap_cm-1": 123, "branch_groups": [{"branches": 9, "range_cm-1": [0, 333], "kinetic_energy_percent": {"Cr": 64, "Ni": 32}}, {"branches": 3, "range_cm-1": [436, 565], "kinetic_energy_percent": {"B": 90}}, {"branches": 2, "range_cm-1": [614, 694], "kinetic_energy_percent": {"B": 95}}, {"branches": 1, "range_cm-1": [817, 891], "kinetic_energy_percent": {"B": 99}}], "zero_point_energy_meV_per_atom": 71.2, "vibrational_free_energy_meV_per_atom": {"50 K": 71, "100 K": 70, "200 K": 64, "298 K": 50, "600 K": -27, "1000 K": -184}, "vibrational_entropy_J_per_K_mol_atoms": {"50 K": 0.3, "100 K": 2.7, "200 K": 10.0, "298 K": 16.6, "600 K": 31.4, "1000 K": 43.5}, "isochoric_heat_capacity_J_per_K_mol_atoms": {"50 K": 1.2, "100 K": 6.5, "200 K": 14.5, "298 K": 18.6, "600 K": 22.9, "1000 K": 24.2}, "isochoric_specific_heat_at_298_K_J_per_g_K": 0.505, "mean_on_site_force_constant_N_per_m": {"Cr": 227, "Ni": 227, "B": 228}, "rms_displacement_along_one_axis_at_298_K_Å": {"Cr": 0.054, "Ni": 0.057, "B": 0.067}, "rms_displacement_along_one_axis_at_0_K_Å": {"Cr": 0.037, "Ni": 0.037, "B": 0.055}, "rms_displacement_by_axis_at_298_K_Å": {"Cr": {"a": 0.054, "b": 0.056, "c": 0.052}, "Ni": {"a": 0.063, "b": 0.052, "c": 0.056}, "B": {"a": 0.06, "b": 0.063, "c": 0.076}}}, "ground_state": {"method": "r²SCAN", "program": "dft", "energy_above_hull_meV_per_atom": 7, "magnetic_order": "antiferromagnetic"}, "notes_on_the_results": {"notes": ["With so small a gap the electrons are smeared by 0.15 eV, as a metal's are, which can put some of them across it.", "The band gap in r²SCAN is too small for Born charges, so the LO–TO splitting is left out near Γ, and the top of each band of modes may be too low. So may the highest frequency, and any gap between the bands may be too wide or not be real.", "The zone's boundary is listed only where a wave doubles the cell. The softest mode there has 79% of its kinetic energy on Ni and 15% on B. Ni moves furthest.", "The forces are those of its calculated antiferromagnetic order at 0 K.", "The remaining notes are on the crystal's structure and ground state.", "Calculated moments can open a gap as narrow as this crystal's in one that is really a metal, as r²SCAN's do in TaSe₂, though a real gap may also be wider."]}, "run_times": {"this_property": ["r²SCAN single point, 55 runs (spin-polarised): from 21 s (5 atoms, 1,920 k-points) to 2.1 min (20 atoms, 480 k-points) on 16 vCPUs, summing to 64 min.", "phonopy, phonon spectrum and thermal properties from given force constants (5 atoms): 3 s on 4 vCPUs (AMD EPYC).", "phonopy, phonon density of states from given force constants (5 atoms): 2 s on 4 vCPUs (AMD EPYC).", "phonopy, phonon dispersion from given force constants (5 atoms): 2 s on 4 vCPUs (AMD EPYC).", "Together these used 17 vCPU-hours."]}}